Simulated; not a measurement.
{"formula": "CeAl2", "space_group": "Fd-3m", "property": "the elastic constants, and the bulk, shear and Young's moduli, in a hybrid", "method": {"name": "small strains in a hybrid, starting from the crystal as relaxed in r²SCANh", "program": "dft", "run_in": "r²SCANh", "as_run": ["There are no reliable elastic constants in r²SCANh. The change in r²SCAN's energies between the two k-meshes doesn't fit a stress that is linear in the strain, so it can't correct for the coarse k-mesh."], "in_general": "The crystal is strained slightly along each independent direction, in the hybrid that relaxed it and its own magnetic order. Each cell's atoms are relaxed on a coarse k-mesh, and r²SCAN's change of stress on a fine one corrects for that, except in a magnetic or correlated insulator, or where a strain nearly closes r²SCAN's gap. The moduli are Hill's means at 0 K. The DFT code relaxes the crystal and each strained cell's atoms, and gives the stresses. Our own scripts combine them and fit the constants."}, "caution": "Some of these results are doubtful; see the notes after them.", "values": {"bulk_modulus_in_GPa": null, "shear_modulus_in_GPa": null, "Young's_modulus_in_GPa": null}, "structure": {"origin_choice": 2, "cell": {"a": 8.056}, "sites": [["Ce", "8a", 0.125, 0.125, 0.125], ["Al", "16d", 0.5, 0.5, 0.5]], "relaxed_in": "r²SCANh", "starting_structure": "a measured one from the Crystallography Open Database"}, "notes_on_the_results": {"notes": ["There are no reliable elastic constants in r²SCANh. The change in r²SCAN's energies between the two k-meshes doesn't fit a stress that is linear in the strain, so it can't correct for the coarse k-mesh.", "A linear fit to the stresses all the same gives, in GPa, C₁₁ = 161, C₁₂ = 51.2, C₄₄ = 58.6 (atoms relaxed under strains of about 2%, averaged over magnetic domains). Hill's mean of those gives a bulk modulus of 87.7 GPa and a shear modulus of 57.0 GPa. These numbers may be far off, and don't count as results."]}, "run_times": {"this_calculation": ["r²SCAN relaxation in a fixed cell for the elastic constants, 7 runs (24 atoms, 350 k-points, spin-polarised): from 5.5 min (2 steps) to 16 min (4 steps) on 16 vCPUs (Intel Xeon), summing to 73 min.", "r²SCAN relaxation in a fixed cell for the elastic constants, with its SCF unconverged, 2 runs (24 atoms, 350 k-points, spin-polarised): 15 to 40 min each on 16 vCPUs (Intel Xeon).", "r²SCANh relaxation in a fixed cell for the elastic constants, 7 runs (24 atoms, 8 k-points, spin-polarised): from 4.4 min (1 step) to 23 min (4 steps) on 16 vCPUs, summing to 1.7 h.", "r²SCAN single point for the elastic constants, 16 runs (24 atoms, spin-polarised): from 88 s (8 k-points) to 3.7 min (18 k-points) on 4 vCPUs, summing to 42 min.", "r²SCAN single point for the elastic constants, 10 runs (24 atoms, 350 k-points, spin-polarised): 2.0 to 9.1 min each on 16 vCPUs, summing to 44 min.", "r²SCANh single point for the elastic constants, 2 runs (24 atoms, 18 k-points, spin-polarised): 7.5 to 8.4 min each on 32 vCPUs (Intel Xeon).", "r²SCANh single point for the elastic constants, 4 runs (24 atoms, 18 k-points, spin-polarised): 8.7 to 14 min each on 16 vCPUs (Intel Xeon), summing to 46 min.", "Together these used 98 vCPU-hours."]}}